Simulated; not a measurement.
{"formula": "Y3CuSnSe7", "space_group": "P6_3", "property": "Bader charges", "method": {"name": "r²SCAN, with Bader's analysis of the density", "program": "our DFT code", "known_error": "In our tests on over 100 crystals, our DFT code's and VASP's mean charges of an element differed by 0.01 e in the median, and by about 0.3 e at most, in perchlorates, where our DFT code's match a calculation with all the electrons."}, "notes": ["Sites are numbered by element in the order of the structure's list, and are given only where an element's atoms differ by 0.05 e or more.", "A Bader charge is not an oxidation state: in a salt it's usually smaller, and in an alloy it also counts how the atoms share the space.", "Our own script averages the atoms' charges, and gives any maximum of the density on a bond between two like atoms of a non-metal or metalloid to those atoms.", "The values leave out spin–orbit coupling.", "The remaining notes are on the crystal's structure and ground state.", "r²SCAN puts Cu's and Ag's filled d levels too high, so such a compound's gap is typically 0.6 to 1.1 eV too narrow, and can close."], "structure": {"cell": {"a": 10.2, "c": 6.519}, "sites": [["Y", "6c", 0.1545, 0.3584, 0], ["Cu", "2a", 0, 0, 0.3942], ["Sn", "2b", "1/3", "2/3", 0.5707], ["Se", "2b", "1/3", "2/3", 0.1831], ["Se", "6c", 0.0802, 0.5585, 0.7513], ["Se", "6c", 0.1183, 0.2631, 0.4216]], "relaxed_in": "r²SCAN", "starting_structure": "a calculated one from the Materials Project"}, "values": {"mean_charges_e": {"Y": 1.98, "Cu": 0.27, "Sn": 1.29, "Se": -1.07}, "charges_of_unlike_sites_e": {"Se1": -1.01, "Se2": -1.0, "Se3": -1.17}, "mean_basin_volumes_Å3": {"Y": 15.8, "Cu": 15.1, "Sn": 18.6, "Se": 30.4}}, "ground_state": {"method": "r²SCAN", "program": "our DFT code", "energy_above_hull_meV_per_atom": 31, "magnetic_order": "none"}, "run_times": {"this_property": ["Our DFT code, r²SCAN single point with Bader charges (24 atoms, 96 k-points): 17 s on 16 vCPUs (AMD EPYC)."]}}